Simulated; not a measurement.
{"formula": "K5Na3Mo4O16", "space_group": "P1", "property": "doping limits", "method": {"name": "r²SCAN supercells of the charged native defects, at one k-point, corrected for their size, and set against HSE06's band edges", "program": "VASP 6.6.1, with our DFT code for the band edges and the permittivity, and pydefect 0.10.1 for the correction", "known_error": "Where two crystals' limits differed by 0.75 eV or more, the one with the lower value had reached the higher measured carrier density in 26 of 26 p-type pairs, mostly against three oxides, and 36 of 47 n-type ones, and in wide gaps the limits can be too hopeful by 0.7 eV or more."}, "notes": ["A limit is the Fermi level at which the first of these native defects costs nothing, and says nothing of whether a dopant dissolves or is shallow.", "The remaining notes are on the crystal's structure and ground state.", "In a wide-gap oxide of Ti, V, Nb, Ta, Mo or W, the gap in r²SCAN is typically 0 to 15% below the measured edge of absorption, by our tests."], "caution": "Some of these results are doubtful; see the notes after them.", "values": {"host_band_gap_eV": 5.88, "p_type_limit_above_valence_band_eV": null, "n_type_limit_below_conduction_band_eV": null, "growth_for_these_limits": "the best for each doping", "are_only_lower_bounds": true}, "structure": {"cell": {"a": 5.924, "b": 5.942, "c": 15.027, "alpha": 90.99, "beta": 89.56, "gamma": 119.13}, "sites": [["K", "1a", 0, 0, 0], ["K", "1a", 0.092, 0.0808, 0.4989], ["K", "1a", 0.4081, 0.7124, 0.1714], ["K", "1a", 0.6388, 0.3052, 0.8316], ["K", "1a", 0.7844, 0.4251, 0.3357], ["Na", "1a", 0.3369, 0.6683, 0.6787], ["Na", "1a", 0.705, 0.3585, 0.082], ["Na", "1a", 0.725, 0.3771, 0.5894], ["Mo", "1a", 0.0089, 1.0139, 0.7227], ["Mo", "1a", 0.0715, 0.0484, 0.2226], ["Mo", "1a", 0.3383, 0.6676, 0.9411], ["Mo", "1a", 0.4262, 0.7346, 0.4535], ["O", "1a", 0.0015, 0.5327, 0.9578], ["O", "1a", 0.0516, 0.1085, 0.8353], ["O", "1a", 0.1559, 0.5929, 0.5263], ["O", "1a", 0.3021, 0.225, 0.6675], ["O", "1a", 0.3169, 0.6342, 0.3435], ["O", "1a", 0.4117, 0.202, 0.2104], ["O", "1a", 0.4311, 0.7103, 0.8283], ["O", "1a", 0.4519, 0.4808, 0.9964], ["O", "1a", 0.4876, 0.973, -0.0041], ["O", "1a", 0.5732, 0.0733, 0.4673], ["O", "1a", 0.6389, 0.6221, 0.4865], ["O", "1a", 0.7585, 0.0526, 0.6735], ["O", "1a", 0.9464, 0.6915, 0.7081], ["O", "1a", 0.9367, 0.7466, 0.1657], ["O", "1a", 0.9529, 0.2314, 0.1678], ["O", "1a", 0.9652, 0.994, 0.3335]], "relaxed_in": "r²SCAN", "starting_structure": "a calculated one from the Materials Project"}, "ground_state": {"method": "r²SCAN", "program": "our DFT code", "energy_above_hull_meV_per_atom": 6, "magnetic_order": "none"}, "notes_on_the_results": {"notes": ["The limits are from vacancies of K, Na, Mo and O; the vacancy of a whole MoO₄ ion; interstitial K, Na, Mo and O; the antisites O on K, O on Na, O on Mo, K on O, Na on O, Mo on O, Mo on K, Mo on Na and Na on Mo. Of the sites of K, Mo and O, only three each were calculated. Net charges are in brackets, with any spin. With its electrons paired, each is taken at its usual charges, or, if it has none, at growing charges of both signs, up to one that is too great for it, and beyond 4 only as far as its ions' full charges lead. Unpaired electrons are tried where one of those states has a level for them. A listed state needn't be the defect's stable one anywhere in the gap, and at a high charge may include carriers that the host traps beside it. No molecular ion was calculated as an interstitial. The supercell has 84 atoms, and its images lie 10.2 Å apart. There, at one mean-value k-point, away from Γ, VASP relaxed 191 defect structures with PBEsol, and then, with r²SCAN, each defect's best at each charge that it held. A relaxation stops, often at its first step in the second functional, once it is predicted to gain under 4 meV more in the first or 8 meV in the second, and that gain is counted. One that runs out of steps may have up to 50 meV left. The size correction (after Kumagai and Oba) uses a static permittivity of 6.0 to 8.2 by axis.", "Aligned by the mean electrostatic potential, HSE06's valence-band top lies 0.72 eV below r²SCAN's, and its conduction-band bottom 0.40 eV above r²SCAN's, whose gap is 4.77 eV with the supercell's settings. HSE06 can make a gap this wide too narrow, and both limits too hopeful. In our tests the limits were up to 0.7 eV too hopeful in main-group oxides and nitrides, and the gaps fell shortest in salts, while those of titanates and a tantalate were about right. The chemical potentials are bounded by the crystal's competing phases, calculated in our DFT code with r²SCAN at 0 K, and by O₂ at 1000 K and 1 bar, with free energies from CODATA and the NIST-JANAF tables. Any lower form of its own formula is ignored. These energies put the crystal 6 meV per atom above its competing phases of other formulas, which is within the functional's error, so it is taken as level with them, which narrows the chemical potentials' range or fixes them.", "p-type limit: not settled, since a calculation gave no energy for interstitial Mo (6+), Mo on K (5+) and Mo on Na (5+) and the whole cell rearranged around K on O (3+) and one form of Na on O (3+), which might pin first. The structures that did settle put it at 1.80 eV or more, counted from the valence-band top into the gap. With the Fermi level at that value, the O vacancy (2+) costs nothing. This is with chemical potentials, counted from the elements at 0 K, of −3.05 eV for K, −2.90 eV for Na, −5.47 eV for Mo and −1.10 eV for O, in equilibrium with O₂ gas at 1000 K and 1 bar, solid K₂MoO₄ from the Materials Project, solid Na₂MoO₄ from the Materials Project and solid K₂Mo₂O₇ from the Materials Project.", "In that growth, with the Fermi level at the valence-band top, the formation energies, in the order in which the donors would pin it, are −3.60 eV for the O vacancy (2+), −3.27 eV for the MoO₄ vacancy (2+), −1.24 eV for interstitial Na (+), −3.71 eV for Na on O (3+), −0.41 eV for interstitial K (+), −0.40 eV for Na on O (2+, spin 1/2), 0.19 eV for the O vacancy (+, spin 1/2), 0.82 eV for O on K (2+, spin 1/2), 2.40 eV for Mo on O (3+, spin 1/2), 3.68 eV for O on Na (3+), 4.44 eV for O on Mo (3+, spin 1/2), 3.93 eV for O on Mo (2+, spin 1), 2.19 eV for O on Na (+), 2.54 eV for O on K (+), 2.68 eV for Na on O (+), 5.54 eV for Mo on O (2+), 2.99 eV for K on O (+), 4.56 eV for O on Mo (+, spin 1/2) and 9.24 eV for Mo on O (+, spin 1/2). Where a defect costs more at a greater charge, by these energies it never takes that charge with the Fermi level in the gap. For O on K (3+), a lower form of O on Na (3+), O on Na (2+), K on O (2+), a lower form of Mo on O (2+), Mo on O (4+) and Mo on O (6+) there is only a rough estimate from PBEsol, by which each would pin the Fermi level later. Around the O vacancy (2+), one O atom nearby moves 2.6 Å, into the empty site (so that the vacancy is then on that atom's site), and then has 1 Mo at 1.76 Å.", "n-type limit: not settled, since a calculation gave no energy for the Mo vacancy (6−) and Na on Mo (5−) and the whole cell rearranged around one form of O on Na (3−), which might pin first. The structures that did settle put it at 0.25 eV or more, counted from the conduction-band bottom into the gap. With the Fermi level at that value, the K vacancy (−) costs nothing. This is with chemical potentials, counted from the elements at 0 K, of −0.83 eV for K, −0.68 eV for Na, 0.00 eV for Mo and −3.58 eV for O, in equilibrium with elemental Mo, solid K₂MoO₄ from the Materials Project, solid Na₂MoO₄ from the Materials Project and solid Na₄MoO₅.", "In that growth, with the Fermi level at the conduction-band bottom, the formation energies, in the order in which the acceptors would pin it, are −0.25 eV for the K vacancy (−), −0.10 eV for the Na vacancy (−), −0.03 eV for interstitial O (2−), 2.01 eV for O on K (3−), 2.33 eV for O on Na (3−), 2.98 eV for O on K (2−, spin 1/2), 3.18 eV for O on Na (2−, spin 1/2), 2.00 eV for interstitial O (−, spin 1/2), 9.90 eV for O on Mo (4−), 5.72 eV for Mo on O (2−), 9.92 eV for O on Mo (3−, spin 1/2), 4.31 eV for K on O (−), 4.50 eV for O on K (−), 4.66 eV for O on Na (−), 11.38 eV for O on Mo (2−), 5.77 eV for Mo on O (−, spin 1/2) and 13.85 eV for O on Mo (−, spin 1/2). For O on Mo (6−), Na on O (−) and a lower form of Mo on O (2−) there is only a rough estimate from PBEsol, by which each would pin the Fermi level later. Around the K vacancy (−), its 9 nearest O (at first 2.64 to 3.20 Å away) move about 0.1 Å outwards.", "O on Na (4+) and O on Mo (4+) are left out, since each doesn't hold that charge here, and takes electrons from the valence band or from distant atoms. O on Mo (8−), O on Mo (7−), K on O (3−), K on O (2−), Na on O (3−), Na on O (2−), Mo on O (4−) and Mo on O (3−) are left out, since each doesn't hold that charge here, and gives electrons to the conduction band or to distant atoms. Mo on O (8+) is left out, since it gave no energy, so a limit may in truth lie deeper in the gap. Whether a defect holds a charge was tested only in PBEsol or r²SCAN, so a state that is left out might be held with the Fermi level between r²SCAN's band edge and HSE06's. One of the runs for each of O on K (3+), O on Mo (4+), Mo on O (4+), O on K (3−), O on Na (3−), O on Mo (4−), O on Mo (6−), O on Mo (3−, spin 1/2), K on O (3−) and Mo on O (4−) gave no usable energy, so a cheaper form may have been missed. A hole or an electron in a wide orbital that is made of a band's own states is taken to move with that band's edge from r²SCAN to HSE06. The formation energies above include that change, which is 1.43 eV for O on Na (3+).", "The remaining notes are on the crystal's structure and ground state.", "The crystal's relaxation moved far from the starting structure."]}, "run_times": {"this_property": ["Our DFT code, r²SCAN single point (28 atoms, 24 k-points): 16 s on 16 vCPUs (Intel Xeon).", "Our DFT code, HSE06 single point with band energies (28 atoms, 12 k-points, bands at 3 k-points): 3.5 min on 16 vCPUs (Intel Xeon).", "Our DFT code, r²SCAN single point with band energies (28 atoms, 50 k-points, bands at 4 k-points): 12 s on 16 vCPUs (AMD EPYC).", "Our DFT code, r²SCAN DFPT Γ-point phonons, permittivity and Born charges with their ground state (28 atoms, 24 k-points, further k-points of its own for the field's response): 89 s on 16 vCPUs (AMD EPYC).", "pydefect, finite-size charge corrections, 197 runs: 2 to 4 s each on 4 vCPUs, summing to 8.0 min.", "Its runs, timed or not, include those on the perfect crystal, and any on an element, but not those behind its hull of competing phases."]}}